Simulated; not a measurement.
{"film": "amorphous In–Zn oxide (In:Zn = 1:5)", "defect": "one added F", "series": "Added F atoms in amorphous In–Zn oxide (In:Zn = 1:5), from site to site", "method": "Plane-wave PAW DFT in our DFT code, at the one k-point (¼, ¼, ¼) and at the film's own fixed lattice. r²SCAN found the structures, with the middle of a smooth cutoff at 330 eV in the searches and then at 540 eV. HSE06, DD-PBE0 and HISS are single points at those structures, at 510 eV. DD-PBE0 has 1/ε∞ = 0.253 of exact exchange, by the film's calculated ε∞, and HISS is a double range-separated hybrid. An even number of electrons was relaxed without spin, and then tested for a lower magnetic state in r²SCAN, but not in the hybrids. \"HSE06, relaxed\" is no single point, but has each structure converged again in HSE06. At each charge DFT relaxed starting structures about the site. Where a first round of those gave a form of the wanted sort, with an even number of electrons, a learned potential proposed more. The lowest form of that sort was taken, which needn't be the lowest in the cell. Where hops were searched, it then settled, step by step, into any lower minimum that it reaches with its charge kept, either over less than 0.2 eV or, if that minimum is no hop away, by a way no higher than its lowest hop. The film wasn't annealed about it. Only the ion F⁻ was searched, between the film's atoms or in the place of an O that it pushes out. The first starts lay within about 3.5 Å of the chosen O, and were followed wherever they relaxed to. A formation energy has the Fermi level at the same method's conduction edge, counts F from ½F₂ at rest, and has Kumagai and Oba's correction for a charge's images. The edges are from a 2×2×2 mesh through Γ. Electrons that spread over more than a quarter of the atoms are the band's, and give no value. Atoms' charges and spins, lengths and harmonic wavenumbers are r²SCAN's, the last with all but the defect's own atoms held. A free energy adds the ideal gases, those atoms' modes and an O₂'s spin states, less the chosen O's three modes for each O of the film that those atoms include or replace, and no other change in the film's vibrations or edges. To see whether the glass itself had relaxed, each of r²SCAN's forms was undone and relaxed, which can miss a gain. A form one hop away wasn't, and may include one. It's the end of a hop that was recorded, and others may end lower. In, Ga and Zn count as bonded to O, F or N within 2.65, 2.35 and 2.5 Å, and to Cl within 0.35 more. Two anions are bonded within 2.1 Å, or 2.3 with Cl. A metal's count of O leaves out an added O₂. Its bond to O is broken or made if it passes that length by 0.15 Å on both sides. Coordinates are in Å from the middle of the defect's anions, or from the O that has most of a lone hole, as are a form's distances to the chosen site and to other forms. The film's change leaves out any atom that is added or taken out, with its bonds.", "film's_making": "The film is modelled by 6 cubic, periodic and stoichiometric cells of 150 atoms, with no surface and no hydrogen of their own. A learned potential cooled each from a melt, at 30 K/ps from 1,900 to 700 K, at no pressure. Most compositions were cooled more slowly, but those like this one then tend to crystallise. 2 more of this film's cells were dropped for beginning to crystallise. r²SCAN relaxed the cells to zero pressure, though a cube keeps a shear stress of about 1 GPa, and aged them: it put a vacancy (neutral, and +2) or a proton at each O, or a hydride beside each metal atom, relaxed, undid that and relaxed again, and kept any form that was over 0.04 eV lower with no O–O or metal–metal bond. A wider search can still find lower ones. A sputtered or ALD film isn't made so, and its structure may differ.", "known_errors": "At 30 sites of ten such defects in three compositions, r²SCAN's search was repeated with up to twice the starts and other random shakes. Of their 55 forms, 51 kept their energy within 0.05 eV. The other four differed by 0.3 to 0.5 eV (20 to 35% of r²SCAN's mean gap), two each way, so a search can miss a lower form. In cells four times as large, relaxed again in r²SCAN at the lower cutoff and with no new search, 55 formation energies moved by 0.13 eV, and 39 levels by 0.12 (root mean squares; both about 9% of that gap). Those of charged added O, of two holes and of two trapped electrons moved by up to 0.5. At the same structures, 16 r²SCAN levels differed in VASP by 0.04 eV, and 47 formation energies by 0.08 (root mean squares; 3 and 6% of that gap).", "lab_check": "No energy or level of this defect in an amorphous film was compared with a measurement, so those and their trends with composition are unchecked. In crystals, the enthalpies of making ZnF₂ and GaF₃ from their metals' oxides and F₂, with O₂ given off, were compared with measured ones, at 298 K and with r²SCAN's harmonic modes. HSE06's were 2.5% off (0.05 eV for each F; a root mean square), within our bar of 0.2 eV, r²SCAN's and DD-PBE0's 3%, and HISS's 6%. HSE06's gap of amorphous InGaZnO₄ is 21% under measured ones, and DD-PBE0's and HISS's are 8 to 9% over.", "cell": {"atoms": "In12 Zn60 O78", "side_Å": 12.18, "film's_density_g/cm³": 5.92}, "site": "cell 5, site 98, an O that was chosen at random, apart from its cell's others", "cell's_gap_eV": {"r²SCAN": 1.04, "HSE06": 2.18, "DD-PBE0": 2.9, "HISS": 3.08, "HSE06, relaxed": 2.22}, "calculated_static_permittivity_in_the_correction": 12.1, "charges": [{"charge": "−1", "starting_structures": "45", "it_is": "a fluoride ion", "its_anions": [{"atom": "F", "its_metals_(and_how_many_O_each_has)": "In at 2.13 Å (5 O), In at 2.38 Å (5 O)", "Bader_charge_e": -0.81}], "from_the_chosen_site_Å": 3.37, "film's_change": {"furthest_move": "O by 1.30 Å", "move_over_0.5_Å": "2 O and 2 Zn", "bonds_broken": "1 In–O and 3 Zn–O", "bonds_made": "4 Zn–O"}, "atoms_within_3.5_Å_xyz": "F 0.00 0.00 0.00; In -1.43 1.52 -0.43; In 1.73 0.84 -1.40; O -2.00 -0.19 -1.69; In -0.49 -1.59 -2.06; O 1.93 1.79 0.44; Zn -0.18 -2.19 1.52; O 0.22 -2.66 -0.44; O 0.06 2.21 -1.80; O 1.23 -1.17 2.38; Zn -2.77 -1.17 -0.12; O 2.94 -0.68 -0.19; O 1.21 -0.68 -2.78; Zn 2.68 0.19 1.58; Zn 0.81 2.53 1.82; O -1.17 2.60 1.58; O -3.10 0.56 0.89; O -2.14 -2.08 1.48; Zn 2.20 -2.56 -0.22", "its_own_atoms'_wavenumbers_cm⁻¹": [377, 255, 172], "formation_energy_eV": {"r²SCAN": -3.31, "HSE06": -3.26, "DD-PBE0": -3.6, "HISS": -4.03, "HSE06, relaxed": -3.28}, "of_which_the_images'_correction_in_r²SCAN_eV": 0.1, "to_add_for_a_free_energy_eV": {"against": "1 bar of F₂", "100 °C": 0.32}}], "note_on_the_runs": "A run of rough relaxations has up to four, with the time of all and the steps of the longest.", "run_times": ["rough r²SCAN relaxations of a search, in our DFT code, 13 runs (150 to 151 atoms): 62 to 532 s each on 4 vCPUs (AMD EPYC).", "relaxations with a learned potential, and not DFT (151 atoms): 6 s on one shared H100.", "r²SCAN relaxation and single point, in our DFT code, 2 runs (150 to 151 atoms): 141 to 143 s each on 8 vCPUs (AMD EPYC).", "single points in HSE06, DD-PBE0, HISS, with the search for lower states, in our DFT code (151 atoms): 51 s on one H100.", "HSE06 relaxation and single point, in our DFT code (151 atoms): 21 s on one H100.", "r²SCAN force constants by finite differences, in our DFT code, 2 runs (150 to 151 atoms): 130 to 143 s each on 8 vCPUs (AMD EPYC).", "the molecule F₂ in each method, with its modes, in our DFT code (2 atoms): 143 s on 8 vCPUs (AMD EPYC).", "rough r²SCAN relaxations of a search, in our DFT code (150 atoms): 45 s on 8 vCPUs (AMD EPYC).", "single points in HSE06, DD-PBE0, HISS, with the search for lower states, in our DFT code (150 atoms): 31 s on one H200.", "HSE06 relaxation and single point, in our DFT code (150 atoms): 16 s on one H200.", "single points in r²SCAN, HSE06, DD-PBE0, HISS, with the search for lower states, in our DFT code (150 atoms): 86 s on one H200.", "single points in HSE06, with the search for lower states, in our DFT code (150 atoms): 28 s on one H200."]}